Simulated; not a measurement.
{"formula": "BaV(BF4)F6", "space_group": "Pnma", "property": "electric field gradients and quadrupole couplings", "method": {"name": "r²SCAN", "program": "dft", "known_error": "In our tests on 74 crystals, 83 quadrupole couplings of various elements lay typically 10% from the measured ones, and within 25% four times in five, though small ones can be far off."}, "notes": ["The gradients are for atoms at rest. Vzz is the tensor's principal value of largest size. A coupling is the size of eQVzz/h, for the isotope's tabulated quadrupole moment Q (Stone, IAEA, INDC(NDS)-0833, 2021). A site's number counts its element's sites in the structure's order.", "The remaining notes are on the crystal's structure and ground state.", "The gap of a halide in r²SCAN is typically 25 to 35% too narrow, by our tests."], "values": {"sites": {"Ba": {"Vzz_1e21_V_per_m2": 4.34, "asymmetry": 0.36, "isotope": "137Ba", "quadrupole_coupling_size_MHz": 24.8, "highest_NQR_line_MHz": 12.6}, "V": {"Vzz_1e21_V_per_m2": -1.75, "asymmetry": 0.08, "isotope": "51V", "quadrupole_coupling_size_MHz": 2.2, "highest_NQR_line_MHz": 0.472}, "B": {"Vzz_1e21_V_per_m2": 0.033, "asymmetry": 0.14, "Vzz_axis": "at 19° to its shortest bond (to F)", "isotope": "11B", "quadrupole_coupling_size_MHz": 0.033, "highest_NQR_line_MHz": 0.016}, "F1": {"Vzz_1e21_V_per_m2": 5.94, "asymmetry": 0.0}, "F2": {"Vzz_1e21_V_per_m2": 15.3, "asymmetry": 0.02}, "F3": {"Vzz_1e21_V_per_m2": 7.55, "asymmetry": 0.03}, "F4": {"Vzz_1e21_V_per_m2": 15.3, "asymmetry": 0.01}, "F5": {"Vzz_1e21_V_per_m2": 8.0, "asymmetry": 0.17}, "F6": {"Vzz_1e21_V_per_m2": 7.85, "asymmetry": 0.07}, "F7": {"Vzz_1e21_V_per_m2": 15.3, "asymmetry": 0.02}}}, "structure": {"cell": {"a": 10.5, "b": 6.451, "c": 11.909}, "sites": [["Ba", "4c", 0.2372, 0.25, 0.1057], ["V", "4c", 0.4848, 0.25, 0.7953], ["B", "4c", 0.3575, 0.25, 0.4266], ["F", "4c", 0.0839, 0.25, 0.822], ["F", "4c", 0.3241, 0.25, 0.3128], ["F", "4c", 0.3871, 0.25, 0.9193], ["F", "4c", 0.4903, 0.25, 0.4361], ["F", "8d", 0.0804, 0.0528, 0.6408], ["F", "8d", 0.1145, 0.5549, 0.2348], ["F", "8d", 0.1924, 0.5737, 0.9785]], "relaxed_in": "r²SCAN", "starting_structure": "a guess, made by putting other elements into another crystal's structure, and relaxing or resizing it with learned potentials"}, "ground_state": {"method": "r²SCAN", "program": "dft", "energy_above_hull_meV_per_atom": 0, "magnetic_order": "none"}, "notes_on_the_results": {"notes": ["Among the atoms of B, Vzz lies along 2 different directions.", "By Löwdin's projections, B's p orbital along the axis of Vzz holds 0.51 electrons, and the two across it 0.51 each on average. These counts move charge from anions to cations, so they compare only between sites with like neighbours, and to about 0.03 electron. In our tests an imbalance of under 0.2 electron followed the gradient poorly."]}, "run_times": {"this_property": ["r²SCAN single point with electric field gradients (52 atoms, 54 k-points): 29 s on 16 vCPUs (AMD EPYC).", "r²SCAN single point (52 atoms, 54 k-points): 43 s on 16 vCPUs (AMD EPYC).", "Together these used 19 vCPU-minutes."]}}